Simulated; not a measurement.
{"material": "amorphous Si₄₁Ge₁₇Te₄₂", "nominal_atomic_percent": {"Ge": 17.0, "Si": 41.0, "Te": 42.0}, "how_its_cells_were_made": "A learned potential (a NEP) cooled 6 melts of about 100 atoms (starting temperature 1200 K) at 0.7 K/ps, under 0.3 GPa, and another, PET-MAD, annealed them. VASP, in r²SCAN+rVV10 without spin, then relaxed each glass's atoms and volume at 0 K. The melts were cooled under a load, which was chosen to bring six trial glasses near their measured densities. So fast a quench leaves more disorder than a real glass has, and the composition may really crystallise or unmix.", "cell": "Number 4 of 6. One cell's values scatter about the glass's.", "atoms_in_the_cell": {"Ge": 17, "Si": 41, "Te": 42}, "structure": {"method": "A learned potential's quench, last relaxed in r²SCAN+rVV10 by our DFT code.", "cubic_cell_side_angstrom": 14.21, "positions_angstrom": {"Ge": [[8.44, 7.65, 5.76], [1.46, 6.4, 13.68], [7.96, 1.1, 13.52], [5.79, 2.96, 9.87], [6.66, 11.35, 9.9], [1.95, 3.02, 0.67], [10.04, 2.4, 0.05], [12.39, 1.48, 13.94], [10.24, 4.73, 13.5], [4.02, 12.8, 5.02], [12.72, 11.54, 5.41], [9.27, 13.66, 11.56], [12.06, 9.7, 7.04], [3.67, 3.73, 8.54], [2.14, 11.21, 8.93], [10.93, 0.96, 5.96], [5.26, 11.6, 3.21]], "Si": [[5.21, 9.29, 3.83], [12.79, 8.12, 12.02], [0.59, 10.74, 1.87], [1.33, 2.3, 6.4], [3.69, 8.29, 2.35], [1.63, 2.71, 12.48], [2.66, 9.83, 0.95], [8.81, 12.06, 5.09], [6.95, 0.71, 7.33], [0.62, 11.05, 4.24], [1.69, 13.07, 4.72], [7.26, 8.11, 3.67], [3.26, 5.04, 0.42], [0.87, 0.02, 6.61], [4.03, 6.21, 8.62], [4.9, 3.98, 13.24], [14.05, 1.14, 12.21], [11.25, 1.18, 3.59], [12.33, 13.22, 8.8], [1.06, 0.15, 2.84], [5.2, 0.57, 5.77], [9.0, 13.85, 6.67], [7.31, 12.86, 3.42], [8.54, 5.28, 11.86], [10.84, 13.39, 2.43], [3.71, 8.55, 11.26], [12.78, 13.69, 6.57], [9.32, 7.18, 10.67], [6.21, 5.6, 12.13], [10.7, 9.56, 2.97], [2.23, 8.62, 13.13], [10.84, 11.64, 3.96], [13.16, 6.37, 13.53], [12.29, 13.48, 0.6], [5.31, 6.98, 10.45], [9.24, 4.2, 8.38], [0.3, 12.95, 1.08], [1.57, 9.03, 5.07], [3.87, 9.08, 5.74], [13.57, 1.74, 3.32], [4.83, 6.5, 1.43]], "Te": [[12.37, 4.53, 11.97], [14.13, 8.0, 6.58], [6.56, 5.71, 3.06], [3.81, 2.84, 5.86], [2.31, 8.04, 9.14], [9.06, 3.09, 10.72], [11.53, 12.36, 12.71], [2.21, 13.96, 8.75], [7.69, 11.61, 12.27], [6.35, 0.26, 9.72], [4.13, 11.08, 11.05], [3.17, 1.35, 2.21], [12.72, 1.21, 10.02], [8.6, 13.17, 1.21], [7.27, 8.37, 9.59], [6.09, 7.62, 13.72], [4.04, 1.86, 12.09], [12.65, 9.45, 1.24], [4.86, 6.84, 6.34], [1.02, 3.68, 8.46], [4.31, 11.77, 0.75], [10.4, 9.01, 12.05], [11.25, 3.31, 7.07], [9.82, 12.58, 8.8], [8.41, 9.44, 1.81], [1.69, 7.16, 3.36], [4.32, 11.18, 7.13], [0.04, 3.67, 4.77], [9.95, 3.07, 2.64], [13.28, 7.37, 9.71], [7.11, 3.29, 7.18], [1.43, 13.53, 13.07], [10.87, 7.73, 4.65], [7.97, 10.19, 6.52], [6.79, 1.1, 3.87], [1.71, 5.04, 11.41], [13.6, 3.31, 1.32], [13.24, 10.99, 9.29], [6.65, 3.11, 0.66], [10.73, 6.42, 8.71], [0.25, 10.01, 12.38], [11.32, 6.32, 1.06]]}}, "density": {"method": "The volume that VASP's r²SCAN+rVV10 gave after the learned potential's quench.", "known_error": "It was about 4% under the measured density in 32 chalcogenide glasses and films.", "g_per_cm3": 4.48}, "thermal_conductivity": {"method": "Calculated by the harmonic theory of Allen and Feldman, in r²SCAN+rVV10 without spin, by our plane-wave PAW DFT code. That relaxed the cell's atoms again at its volume, to 0.003 eV/Å, and found its force constants by perturbation theory, at 300 eV and Γ. They were interpolated to 4×4×4 wavevectors, with the long-ranged forces of the Born charges. A mode's diffusivity sums its couplings to the others by the heat flux, and we gave that sum's delta function a Gaussian's standard deviation of 0.48 meV, which is four spacings of the lower half of the modes. The modes have Bose–Einstein statistics, and the structure is frozen at every temperature. Anharmonicity, the long free paths of sound waves, any electrons' heat and a film's interfaces are left out.", "known_error": "It usually reads low, and it failed its check on changes. For about 35 chalcogenide glasses and films at room temperature, it gave a median of about 0.75 of the measured value, and 0.6 to 1.15 for eight in ten. Most bulk selenides read about 0.7, as did Ge₂Sb₂Te₅, the best-measured film, while one laboratory's films and two Te-rich glasses mostly read high. It followed the changes among bulk Ge–Ga–Se glasses, but among like tellurides it did worse than assuming none. Other temperatures are unchecked, and many such glasses soften or crystallise below 600 K.", "at_300_k_w_per_m_k": 0.176, "along_x_y_and_z_at_300_k_w_per_m_k": [0.213, 0.15, 0.165], "by_temperature_w_per_m_k": {"100 K": 0.153, "150 K": 0.165, "200 K": 0.171, "250 K": 0.174, "300 K": 0.176, "400 K": 0.178, "500 K": 0.179, "600 K": 0.18}}, "dielectric_response": {"method": "Perturbation theory in r²SCAN+rVV10 by our DFT code, on one shifted k-point, with the ions' part from the harmonic modes at Γ. One soft mode can dominate that part in a cell.", "known_error": "These weren't checked against measurements, and defect levels in a quenched cell's gap can inflate them. In 99 chalcogenide cells the electronic constant was a median 6% above that of a method in VASP, and the static one 9%. In this cell, the program warned that the k-points may be too few for this response.", "electronic_dielectric_constant": 15.1, "static_dielectric_constant": 21.6, "mean_born_charges_e": {"Ge": 1.35, "Si": 0.87, "Te": -1.4}}, "run_times": ["r²SCAN+rVV10 relaxation, perturbation theory with a field and Allen–Feldman sums in our DFT code (100 atoms): 715 s on 16 vCPUs (AMD EPYC)."]}